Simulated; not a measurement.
{"formula": "CoTeO4", "space_group": "P2_1/c", "property": "relaxed structure and formation energy", "method": {"name": "r²SCAN+U (U = 2.3 eV on Co)", "program": "our DFT code", "known_error": "On oxides and halides with a U in our tests, it missed measured formation enthalpies by 0.03 eV per atom and volumes by 1% on average. Its competing phases and elements may have used any of our builds. Put on one zero, their energies agreed within 0.13 meV per atom in nine of ten, but about one magnetic run in fifty ended in another state."}, "notes": ["A learned potential took the relaxation's first steps, and DFT finished it. No distortion of lower symmetry was looked for, except any that an order of spins or orbitals brings, so the crystal may be unstable against one.", "The values with spin–orbit coupling rest on a further run, with no atom moved and the spins started along c. All the others leave it out. In our tests on six compounds, our DFT code and VASP differed by 0.01 eV per atom on average in the coupling's effect on the formation energy.", "The hull is built from a list of measured and predicted phases of these elements, in the same method. Most of those were relaxed by a learned potential and then loosely by DFT, which in a few left the potential's cell as it was.", "The energies of the metals with a U, and of O₂, F₂ and Cl₂, each have a shift that is fitted to measured formation enthalpies.", "A label such as O1 counts that element's sites, in the structure's order.", "The formation energy is relative to Co's fitted energy, trigonal Te and O₂'s fitted energy.", "The relaxed crystal is itself among the listed phases, one from the Materials Project.", "Its gap is called direct or indirect in the zone of the magnetic cell, which is twice as large as the crystal's primitive cell and folds its bands.", "In our tests on oxides, the gap in r²SCAN with a U missed measured ones by 0.5 eV on average, and was about as often too wide as too narrow.", "r²SCAN+U can choose the wrong magnetic order, or give one to a crystal that really has none."], "caution": "Some of these results are doubtful; see the notes after them.", "structure": {"cell": {"a": 5.584, "b": 4.679, "c": 5.568, "beta": 112.35}, "sites": [["Co", "2a", 0, 0, 0], ["Te", "2d", 0.5, 0, 0.5], ["O", "4e", 0.1768, 0.1795, 0.3658], ["O", "4e", 0.3547, 0.7219, 0.6756]], "relaxed_in": "r²SCAN+U (U = 2.3 eV on Co)", "before_relaxation": {"source": "a calculated one from the Materials Project", "space_group": "P2_1/c", "cell": {"a": 5.545, "b": 4.654, "c": 5.564, "beta": 112.47}, "sites": [["Co", "2a", 0, 0, 0], ["Te", "2d", 0.5, 0, 0.5], ["O", "4e", 0.1718, 0.1822, 0.3629], ["O", "4e", 0.3533, 0.7173, 0.6718]]}}, "values": {"formation_energy_eV_per_atom": -1.259, "energy_above_hull_meV_per_atom": 0, "band_gap_eV": 1.25, "gap_is_direct": true, "least_direct_gap_eV": 1.25, "density_g_per_cm3": 6.18, "volume_Å3_per_atom": 11.21, "magnetic_order": "antiferromagnetic", "kind_of_order_is_decided_in_this_method": true, "net_moment_μB_per_formula_unit": 0.0, "formation_energy_with_spin_orbit_eV_per_atom": -1.247, "band_gap_with_spin_orbit_eV": 1.25, "dimensions_of_bonding": 3, "is_polar": false, "nearest_neighbours_Å": {"Te–O": 1.87, "Co–O": 2.07}, "neighbours": {"Co": "6 O (2 at 2.07, 2 at 2.08 and 2 at 2.12 Å) [CoO₆ octahedron, angles 74 to 106°]", "Te": "6 O (2 at 1.87, 2 at 1.97 and 2 at 1.98 Å) [TeO₆ octahedron, angles 83 to 97°]", "O1": "1 Te at 1.87 Å and 2 Co at 2.07 and 2.08 Å", "O2": "2 Te at 1.97 and 1.98 Å and 1 Co at 2.12 Å"}, "shortest_distances_of_other_pairs_Å": {"Co–Co": 3.64}, "lowest_mixture_of_other_formulas": [{"formula": "Co3TeO6", "space_group": "C2/c", "share_of_atoms": 0.556, "formation_energy_eV_per_atom": -1.3, "structure_is_from": "the Materials Project"}, {"formula": "TeO3", "space_group": "R-3c", "share_of_atoms": 0.444, "formation_energy_eV_per_atom": -1.043, "structure_is_from": "the Materials Project"}], "energy_above_that_mixture_meV_per_atom": -74}, "measured": ["Measured: band gap 2.42 eV (dirutile-type monoclinic, optical absorption spectroscopy)."], "notes_on_the_results": {"notes": ["Through its 6 O, Co shares edges with 2 Te, and corners with 4 Co (Co–O–Co 122°) and 4 Te. Through its 6 O, Te shares edges with 2 Co, and corners with 4 Co and 4 Te (Te–O–Te 134°).", "Learned potentials relaxed some other structures of this formula and put them higher, and DFT didn't calculate them. The nearest is in space group P2/m, and is estimated to lie about 190 meV per atom higher.", "Occupations of the d shells' natural orbitals, out of 1 for each spin, with U = 2.3 eV on Co: Co, majority 1.00 × 2, 0.99 × 3 and minority 0.99, 0.98, 0.13, 0.10, 0.04.", "The electrons with a U may settle in several states, and this is the lowest that a search found in this cell."]}, "run_times": {"relaxation_and_ground_state": ["Our DFT code, r²SCAN+U single point, 19 runs: from 7 s (12 atoms, 60 k-points, light settings) to 29 s (12 atoms, 64 k-points, spin-polarised) on 4 vCPUs (AMD EPYC), summing to 5.9 min.", "Our DFT code, r²SCAN+U single point, 4 runs (spin-polarised): from 10 s (24 atoms, 32 k-points, light settings) to 27 s (24 atoms, 128 k-points) on 16 vCPUs (AMD EPYC), summing to 73 s.", "Our DFT code, r²SCAN+U search for the lowest filling of the orbitals, 2 runs (spin-polarised, light settings): 19 s (24 atoms, 12 k-points) and 39 s (12 atoms, 3×3×3 k-mesh) on 4 vCPUs (AMD EPYC).", "Our DFT code, r²SCAN+U relaxation (12 atoms, 150 k-points, spin-polarised, 6 steps): 18 s on 16 vCPUs (AMD EPYC).", "Our DFT code, r²SCAN+U single point with band energies, 4 runs (24 atoms, spin-polarised): from 14 s (24 k-points, bands at 13 k-points) to 26 s (128 k-points, bands at 9 k-points) on 16 vCPUs (AMD EPYC), summing to 87 s.", "Our DFT code, r²SCAN+U+SOC single point with band energies (24 atoms, 24 k-points, bands at 13 k-points): 3.2 min on 16 vCPUs (AMD EPYC).", "Together these used 2.1 vCPU-hours."]}}